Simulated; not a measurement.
{"reaction": "Ni(C2Me2)(CO)3 → Ni(CO)3 + butyne", "what": "Loss of C2Me2 from (2-butyne)tricarbonylnickel as a neutral molecule, in the gas", "ligands": {"C2Me2": "2-butyne", "CO": "carbonyl"}, "about": "Each species is calculated as one uncharged molecule in vacuum, in its lowest form found, whatever its form in a real solid, liquid or vapour. Molecules are chosen to fill series, and some have never been made.", "series": ["Loss of L from Ni(CO)3L as a neutral molecule, in the gas"], "method": {"program": "The DFT code, in Gaussian basis sets, with all electrons and scalar relativity (X2C).", "structures": "Shapes, conformers and spins were searched with the learned potential OrbMol-v2. The lowest few of each spin were then relaxed in PBE0-D3(BJ), which also gave the harmonic vibrations. That used x2c-TZVPPall on C and H, and the energies' basis on other atoms.", "energies": "Single points on those structures, each with a search for lower electronic states, in x2c-TZVPPall (quadruple zeta from K on) with added diffuse functions, and with no counterpoise correction. Open shells are unrestricted, and so is a singlet where that lowers it. Each species has the spin that is lowest in ωB97M-V, which is the main method. ωB97M(2) is a double hybrid.", "CCSD(T)": "On restricted Hartree–Fock orbitals, in x2c-TZVPPall, plus MP2's change on going to x2c-QZVPPall with added diffuse functions. Hf to Hg instead have cc-pwCVTZ-PP and cc-pwCVQZ-PP, with core potentials. The valence is correlated, with any shells just under it, and the rest is frozen. It isn't extrapolated to a complete basis.", "thermal_terms": "An ideal gas at 1 bar, of rigid rotors with PBE0-D3(BJ)'s unscaled harmonic vibrations. The entropy of modes under about 100 cm⁻¹ is damped by Grimme's formula. Only one conformer counts, so entropies and free energies of floppy molecules are rough. All the methods share these terms, and the spin–orbit shift.", "charges_and_bond_orders": "Intrinsic charges and spin populations come from the DFT code's own form of intrinsic atomic orbitals, and bond orders are Wiberg–Mayer indices in similar orbitals.", "spin_orbit_coupling": "Only degenerate radicals' first-order lowering is counted, from their PBE0 orbitals, or for a free atom from the DFT code's built-in PBE atom."}, "check_against_measurements": "On 25 measured binding enthalpies of neutral ligands (mostly CO on transition metals, and amines and ethers on group 13), ωB97M-V is off by a mean of 13 kJ/mol (12%), and misses the marks that were set beforehand. Its changes between like molecules are 52% off, and 23 of the 27 clear ones have the right sign. The other methods' mean errors are PBE0-D3(BJ) 14% (a miss), r²SCAN-D4 17% (a miss), ωB97M(2) 27% (a miss), CCSD(T) 9.9% on 18. CCSD(T)'s leaves out 2 cases with a free Cu atom or opposed spins, withheld by a rule made after this check showed that such values can be far off.", "check_of_the_search": "Of 139 random reactions that were searched again, with 2.5 times the effort and other random starts, 0 of 263 species and 2 of 32 saddles came out over 4 kJ/mol lower. The largest fall in a barrier was 41 kJ/mol (13%). The reaction enthalpies moved by a mean of 0.1 kJ/mol (0.04%). That leaves out 1 whose repeat hadn't ended.", "products_less_reactants": {"enthalpy_at_298_K_kJ_per_mol": {"ωB97M-V": 51.6, "PBE0-D3(BJ)": 56.7, "r²SCAN-D4": 75.8, "ωB97M(2)": 101.3, "CCSD(T)": 75.8}, "agreement": "The 5 values agree on its sign. They span 50 kJ/mol, or 96% of ωB97M-V's.", "its_parts_kJ_per_mol": {"ωB97M-V electronic energy": 56.7, "spin–orbit shift": 0.0, "PBE0-D3(BJ) zero-point energy": -5.3, "heating to 298 K": 0.2}, "PBE0-D3(BJ)_entropy_at_298_K_J_per_mol_K": 148, "ωB97M-V_Gibbs_energy_at_1_bar_kJ_per_mol": {"298 K": 8, "500 K": -23, "700 K": -54}, "D3(BJ)_dispersion's_part_of_PBE0's_value_kJ_per_mol": 18.1}, "the_broken_bond_in_PBE0-D3(BJ)": {"ligand": "C2Me2", "binds": "by 2 of its 2 possible donor atoms", "distances_Å": {"Ni–C": [2.15, 2.174]}, "sum_of_those_bonds'_orders": 0.35, "ligand's_intrinsic_charge_e": -0.07, "ligand's_Bader_charge_e": 0.04, "electronic_energy_to_part_the_unrelaxed_fragments_kJ_per_mol": 120, "their_relaxation_afterwards_kJ_per_mol": {"the rest": -36, "the ligand": -23}}, "ceilings_on_the_rate": {"method": "A rough ceiling, as no path was searched: the equilibrium constant, times the rate at which the two products would rejoin if every collision of hard spheres 5 Å across did so, and at most kT/h. A barrier to rejoining, a change of spin or the need to line up makes the real rate lower, perhaps by powers of ten. It's the forward rate alone, in the high-pressure limit, so a small molecule at a reactor's pressure can be far slower, and a surface far faster. The rates aren't checked against measurements, and an error of 10 kJ/mol changes one 8-fold at 300 °C. The methods share their entropies, whose error can be tenfold too, and isn't in the spread.", "200 °C": {"log10_of_the_rate_per_s": {"ωB97M-V": 11.9, "PBE0-D3(BJ)": 11.4, "r²SCAN-D4": 9.2, "ωB97M(2)": 6.4, "CCSD(T)": 9.2}, "spread_across_methods_in_powers_of_ten": 5.5, "in_ωB97M-V": {"set_by": "the products' parting", "ΔH_kJ_per_mol": 49, "log10_of_the_prefactor_of_exp(−ΔH/RT)_per_s": 17.3}}, "300 °C": {"log10_of_the_rate_per_s": {"ωB97M-V": 12.9, "PBE0-D3(BJ)": 12.4, "r²SCAN-D4": 10.7, "ωB97M(2)": 8.4, "CCSD(T)": 10.7}, "spread_across_methods_in_powers_of_ten": 4.5, "in_ωB97M-V": {"set_by": "the products' parting", "ΔH_kJ_per_mol": 48, "log10_of_the_prefactor_of_exp(−ΔH/RT)_per_s": 17.2}}, "400 °C": {"log10_of_the_rate_per_s": {"ωB97M-V": 13.1, "PBE0-D3(BJ)": 13.1, "r²SCAN-D4": 11.7, "ωB97M(2)": 9.7, "CCSD(T)": 11.7}, "spread_across_methods_in_powers_of_ten": 3.5, "at the cap that kT/h sets": ["ωB97M-V", "PBE0-D3(BJ)"]}}, "species": [{"species": "Ni(C2Me2)(CO)3", "name": "(2-butyne)tricarbonylnickel", "formula": "C7H6NiO3", "spin": "singlet", "starts_relaxed": {"by the learned potential": 24, "by DFT, until clearly higher": 2}, "in_PBE0-D3(BJ)": {"bonds_to_the_centre": [{"ligand": "C2Me2", "count": 1, "binds": "by 2 of its 2 possible donor atoms", "distances_Å": {"Ni–C": [2.15, 2.174]}, "sum_of_those_bonds'_orders": 0.35, "ligand's_intrinsic_charge_e": -0.07}, {"ligand": "CO", "count": 2, "distances_Å": {"Ni–C": 1.794}, "bond_order": 0.66, "relaxed_force_constant_N_per_m": 213, "ligand's_intrinsic_charge_e": -0.21}, {"ligand": "CO", "count": 1, "distances_Å": {"Ni–C": 1.773}, "bond_order": 0.69, "relaxed_force_constant_N_per_m": 264, "ligand's_intrinsic_charge_e": -0.21}], "angles_degrees": {"C–Ni–C": [110, 111, 112], "C–Ni–C2Me2": [105, 107, 111]}, "centre's_charge_e": {"intrinsic": 0.69, "Bader": 0.47}, "dipole_moment_D": 3.04, "highest_filled_level_eV": -6.48, "orbital_gap_eV": 5.55, "zero_point_energy_kJ_per_mol": 288.7, "entropy_at_298_K_J_per_mol_K": 497, "strongest_harmonic_infrared_bands_[cm⁻¹,km/mol]": [[460, 44], [1468, 36], [2110, 2152], [2174, 256], [3048, 41]], "atoms_Å": "Ni 0.000 0.000 0.000; C -2.816 1.471 -0.516; C -1.520 1.547 0.149; C -0.560 1.906 0.821; C 0.353 2.637 1.691; H -2.700 1.415 -1.599; H -3.370 0.586 -0.197; H -3.411 2.356 -0.277; H 0.618 2.042 2.567; H 1.279 2.883 1.169; H -0.111 3.566 2.030; C 1.585 0.516 -0.663; O 2.595 0.825 -1.083; C 0.165 -0.907 1.548; O 0.278 -1.492 2.516; C -0.893 -0.953 -1.199; O -1.462 -1.568 -1.968"}}, {"species": "Ni(CO)3", "name": "tricarbonylnickel", "formula": "C3NiO3", "spin": "singlet", "starts_relaxed": {"by the learned potential": 16, "by DFT, until clearly higher": 3}, "in_PBE0-D3(BJ)": {"bonds_to_the_centre": [{"ligand": "CO", "count": 3, "distances_Å": {"Ni–C": 1.783}, "bond_order": 0.69, "relaxed_force_constant_N_per_m": 247, "ligand's_intrinsic_charge_e": -0.16}], "angles_degrees": {"C–Ni–C": [120]}, "centre's_charge_e": {"intrinsic": 0.48, "Bader": 0.46}, "dipole_moment_D": 0.0, "highest_filled_level_eV": -7.44, "orbital_gap_eV": 4.66, "zero_point_energy_kJ_per_mol": 62.2, "entropy_at_298_K_J_per_mol_K": 357, "strongest_harmonic_infrared_bands_[cm⁻¹,km/mol]": [[485, 182], [516, 21], [2128, 2682]], "atoms_Å": "Ni 0.000 0.000 0.000; C 0.819 -1.039 -1.196; O 1.339 -1.700 -1.957; C 0.043 1.773 -0.182; O 0.070 2.902 -0.297; C -0.860 -0.735 1.378; O -1.407 -1.203 2.255"}}, {"species": "butyne", "name": "2-butyne", "formula": "C4H6", "smiles": "CC#CC", "spin": "singlet"}], "run_times": ["search over shapes, conformers and spins, with the learned potential OrbMol-v2, 3 runs (7 to 17 atoms): 20 to 126 s each on 4 vCPUs (AMD EPYC).", "PBE0-D3(BJ) relaxations and vibrations, in the DFT code (17 atoms): 449 s on 8 vCPUs (AMD EPYC).", "single points in four functionals, with PBE0's charges and bond orders, in the DFT code (17 atoms): 327 s on 8 vCPUs (Intel Xeon).", "PBE0-D3(BJ) relaxations and vibrations, in the DFT code, 2 runs (7 to 10 atoms): 13 to 258 s each on 4 vCPUs (AMD EPYC).", "single points in four functionals, with PBE0's charges and bond orders, in the DFT code, 2 runs (7 to 10 atoms): 22 to 60 s each on 4 vCPUs (AMD EPYC).", "CCSD(T) in a triple-zeta basis, and MP2 in a quadruple-zeta one, in the DFT code (17 atoms): 610 s on 32 vCPUs (AMD EPYC).", "CCSD(T) in a triple-zeta basis, and MP2 in a quadruple-zeta one, in the DFT code, 2 runs (7 to 10 atoms): 13 to 88 s each on 8 vCPUs (AMD EPYC).", "PBE0-D3(BJ) single points of the two unrelaxed fragments, in the DFT code (7 atoms): 8 s on 4 vCPUs (AMD EPYC)."]}